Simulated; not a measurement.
{"formula": "Sn", "space_group": "Fd-3m", "property": "the optical frequencies, with the atoms that move in each", "method": {"name": "lattice dynamics at Γ, starting from the crystal as relaxed in HSEsol", "program": "our DFT code", "run_in": "HSEsol", "as_run": ["Our DFT code calculated the vibrations at Γ from displacements in HSEsol, for the relaxed crystal. No second code here has checked a metal's vibrations in a hybrid."], "in_general": "The harmonic frequencies at the zone centre of the primitive cell are calculated in the ground state's own method and magnetic order, for a metal or an insulator. They leave out the longitudinal shift, anharmonicity and the rest of the zone, so they can't show that a crystal is stable. Against 15 or more crystals' measurements, r²SCAN's and HSE06's highest frequency was typically 2 or 3% off, more if soft. Our DFT code gives the force constants, or VASP the forces on displaced atoms, from which our own scripts take them. The scripts impose the crystal's symmetry and the acoustic sum rule, and find the modes."}, "caution": "Some of these results are doubtful; see the notes after them.", "structure": {"origin_choice": 2, "cell": {"a": 6.486}, "sites": [["Sn", "8a", 0.125, 0.125, 0.125]], "relaxed_in": "HSEsol", "starting_structure": "a measured one from the Crystallography Open Database"}, "values": {"lowest_optical_vibration_at_Γ_in_cm⁻¹": 199, "highest_vibration_at_Γ_without_the_longitudinal_shift_in_cm⁻¹": 199}, "notes_on_the_results": {"notes": ["Our DFT code calculated the vibrations at Γ from displacements in HSEsol, for the relaxed crystal. No second code here has checked a metal's vibrations in a hybrid.", "Optical vibrations at Γ in cm⁻¹: 199 (×3).", "The root mean square of all the frequencies at Γ, with the three acoustic ones as zero, is 141 cm⁻¹."]}, "run_times": {"this_calculation": ["Our DFT code, HSEsol finite-difference Γ-point phonons with their ground state (2 atoms, 14×14×14 k-mesh): 3.2 min on 32 vCPUs (Intel Xeon).", "Our DFT code, r²SCAN single point with band energies, 4 runs (2 atoms, 9×9×9 k-mesh): from 2 s (bands at 9 k-points) to 6 s (bands at 108 k-points) on 4 vCPUs (Intel Xeon), summing to 15 s.", "Together these used 1.8 vCPU-hours."]}}